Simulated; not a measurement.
{"formula": "Na2MgSi5O12", "space_group": "P2/c", "property": "Seebeck coefficient against doping and temperature", "of": {"carriers": "electrons"}, "method": {"name": "Boltzmann equation at a constant relaxation time, on r²SCAN's bands with spin–orbit coupling", "program": "The DFT code and BoltzTraP2 26.3.1", "known_error": "In our only tests with gaps over 1 eV in r²SCAN, on three oxides and TiCoSb, whose gaps reach 2.2 eV, it fell short of all 14 measured coefficients, typically by a third. Our checks add no k-points between the lines that a note describes, so a value can occasionally be off by several times what they show, above all where many bands cross near an edge, as in a supercell."}, "notes": ["Each mass is that of one parabolic band with as many electrons and the same conductivity or Seebeck coefficient.", "The values without an axis are for grains of all orientations side by side. In so low a symmetry the axes are the conductivity's principal ones, which are found anew at each doping and temperature.", "While one sign of carrier conducts, the coefficient depends on how the relaxation time changes with energy, and not on its length. The second set of values has scattering in proportion to the density of states, which in doped crystals missed measurements by more, nearly always falling short, and sometimes had the wrong sign.", "The highest power factor is sought among the dopings of 10¹⁷ to 10²¹ per cm³ that give the coefficient the carriers' own sign, and leave the Fermi level within 0.5 eV of the gap.", "Doping only moves the Fermi level in the static crystal's bands, which is crude at 10²¹ per cm³. Phonon drag and polarons are left out, and whether the crystal can be so doped or so heated isn't calculated.", "The remaining notes are on the crystal's structure and ground state.", "The gap in r²SCAN is typically 20 to 30% too narrow, by our tests."], "caution": "Some of these results are doubtful; see the notes after them.", "values": {"net_doping_per_cm3": [1e+18, 1e+19, 1e+20, 1e+21], "seebeck_coefficient_microvolt_per_K": {"300 K": [-390, -200, -62, null], "600 K": [-480, -285, -114, null], "900 K": [-533, -336, -154, null]}, "seebeck_coefficient_with_scattering_by_density_of_states_microvolt_per_K": {"300 K": [-345, -160, -40, null], "600 K": [-433, -240, -80, null], "900 K": [-485, -289, -114, null]}, "seebeck_coefficient_by_axis_microvolt_per_K": {"best conducting": {"300 K": [-390, -200, -62, null], "600 K": [-480, -285, -114, null], "900 K": [-533, -336, -155, null]}, "second": {"300 K": [-390, -200, -62, null], "600 K": [-480, -285, -114, null], "900 K": [-533, -336, -154, null]}, "third": {"300 K": [-390, -200, -62, null], "600 K": [-480, -284, -114, null], "900 K": [-533, -336, -154, null]}}, "conductivity_over_relaxation_time_1e18_per_ohm_m_s": {"300 K": [0.062, 0.62, 6.0, null], "600 K": [0.061, 0.61, 5.9, null], "900 K": [0.059, 0.59, 5.8, null]}, "conductivity_over_relaxation_time_by_axis_1e18_per_ohm_m_s": {"best conducting": {"300 K": [0.063, 0.63, 6.1, null], "600 K": [0.062, 0.61, 6.0, null], "900 K": [0.06, 0.6, 5.9, null]}, "second": {"300 K": [0.062, 0.62, 5.9, null], "600 K": [0.061, 0.6, 5.9, null], "900 K": [0.059, 0.59, 5.8, null]}, "third": {"300 K": [0.062, 0.61, 5.9, null], "600 K": [0.06, 0.6, 5.8, null], "900 K": [0.059, 0.59, 5.7, null]}}, "fermi_level_above_the_conduction_band_bottom_eV": {"300 K": [-0.05, 0.02, 0.17, null], "600 K": [-0.16, -0.03, 0.16, null], "900 K": [-0.29, -0.1, 0.13, null]}, "conductivity_mass_in_electron_masses": {"300 K": [0.45, 0.45, 0.47, null], "600 K": [0.46, 0.46, 0.48, null], "900 K": [0.47, 0.48, 0.49, null]}, "seebeck_mass_in_electron_masses": {"300 K": [0.45, 0.45, 0.45, null], "600 K": [0.45, 0.45, 0.45, null], "900 K": [0.45, 0.45, 0.46, null]}, "highest_power_factor_over_relaxation_time_1e10_W_per_m_K2_s": {"300 K": 2.8, "600 K": 7.7, "900 K": 14}, "doping_at_that_power_factor_per_cm3": {"300 K": 3e+19, "600 K": 7e+19, "900 K": 1e+20}, "seebeck_coefficient_at_that_power_factor_microvolt_per_K": {"300 K": -132, "600 K": -133, "900 K": -136}, "gap_of_these_bands_eV": 5.92}, "structure": {"cell": {"a": 5.272, "b": 8.629, "c": 9.236, "beta": 104.62}, "sites": [["Na", "2e", 0, 0.052, 0.25], ["Na", "2f", 0.5, 0.4571, 0.25], ["Mg", "2e", 0, 0.6553, 0.25], ["Si", "2f", 0.5, 0.8469, 0.25], ["Si", "4g", 0.1989, 0.3351, 0.4628], ["Si", "4g", 0.3182, 0.1515, 0.0448], ["O", "4g", 0.0854, 0.2472, 0.0924], ["O", "4g", 0.1929, 0.4942, 0.9018], ["O", "4g", 0.2606, 0.1558, 0.8621], ["O", "4g", 0.3004, 0.307, 0.6439], ["O", "4g", 0.3168, 0.0151, 0.6243], ["O", "4g", 0.3994, 0.2336, 0.3872]], "relaxed_in": "r²SCAN", "starting_structure": "a measured one from the Crystallography Open Database"}, "ground_state": {"method": "r²SCAN", "program": "dft", "energy_above_hull_meV_per_atom": 13, "magnetic_order": "none"}, "notes_on_the_results": {"notes": ["The bands have a gap of 5.92 eV, against a gap of 5.92 eV without spin–orbit coupling.", "Within 0.3 eV of their bottom, the conduction bands have minima at Γ (one valley).", "The sums count the calculated bands' states within 1.2 eV of the band edges, with BoltzTraP2's limit on the Fermi function's argument (fd._FD_XMAX) set to 60. For the second set, our script finds the mean squared velocity at each energy in bins of 0.005 meV, on up to eight randomly shifted k-meshes.", "BoltzTraP2 interpolated the bands from 691 k-points that symmetry leaves distinct, and misses further points near the edges by about 1 meV. The crystal's lattice planes lie up to 8.9 Å apart, so each k-point near a band edge was put on a line of 16 across the zone, at right angles to those planes. As a check, the sums were repeated with lines of half as many, and with a Fourier series that is smoother from one line to the next, each time with other random shifts. That changes the given tables of Seebeck coefficients and conductivities by 4% or less, with a coefficient's size taken as at least 86 μV/K and at most 500.", "A null Seebeck coefficient at one doping is where the Fermi level would lie over 0.5 eV beyond the gap, which wasn't calculated."]}, "run_times": {"this_property": ["r²SCAN+SOC single point with band energies, 3 runs (40 atoms, 24 k-points): from 36 s (bands at 19 k-points) to 2.0 min (bands at 64 k-points) on 16 vCPUs (Intel Xeon), summing to 4.0 min.", "r²SCAN+SOC single point with band energies, 4 runs (40 atoms, 24 k-points, bands at 152 k-points): 2.7 to 6.8 min each on 16 vCPUs (Intel Xeon), summing to 21 min.", "BoltzTraP2, band interpolation and Boltzmann transport, 3 runs (40 atoms, 17 bands): from 39 s to 44 s (both of those: 691 irreducible k-points) on 4 vCPUs (AMD EPYC), summing to 2.1 min.", "BoltzTraP2, band interpolation and search for valleys (40 atoms, 17 bands, 89 irreducible k-points): 3 s on 4 vCPUs (AMD EPYC).", "Together these used 6.8 vCPU-hours."]}}